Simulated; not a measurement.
{"formula": "CeEuAl2O6", "space_group": "Imm2", "property": "a calculation that gave no result", "of": {"calculation": "a Mössbauer calculation", "settings": {"element": "Eu"}}, "method": {"name": "a Mössbauer calculation, for the crystal as relaxed in r²SCAN", "program": "dft"}, "notes": ["The remaining notes are on the crystal's structure and ground state.", "r²SCAN leaves the 4f electron of trivalent Ce at the Fermi level, which can make an insulator a metal. A partly filled 4f shell has several states in r²SCAN, and a calculation can end in one that is up to 0.1 eV per atom above the lowest. r²SCAN puts Eu's filled 4f levels too high, which narrows the gap of a compound of divalent Eu or closes it, and its volume can be 5% too small. It also binds trivalent Eu too weakly, by about 0.6 eV for each Eu atom beyond its usual error, in our test against measurement.", "Without a U, r²SCAN can turn an insulating oxide or halide with moments into a metal.", "r²SCAN can give a metal moments that are too large, or that the real one lacks, and can choose the wrong order."], "caution": "The crystal's structure or ground state is in some doubt; see the notes after the results.", "structure": {"cell": {"a": 5.294, "b": 7.466, "c": 5.333}, "sites": [["Ce", "2a", 0, 0, 0], ["Eu", "2b", 0, 0.5, 0.0079], ["Al", "4d", 0, 0.251, 0.5042], ["O", "2a", 0, 0, 0.4366], ["O", "2b", 0, 0.5, 0.5625], ["O", "8e", 0.2475, 0.2168, 0.7566]], "relaxed_in": "r²SCAN", "starting_structure": "a calculated one, made by putting other elements into a structure from the Materials Project or the Crystallography Open Database and relaxing it with the learned potential PET-OMat"}, "ground_state": {"method": "r²SCAN", "program": "dft", "energy_above_hull_meV_per_atom": 0, "magnetic_order": "ferrimagnetic", "kind_of_order_is_decided_in_this_method": false}, "notes_on_the_results": {"notes": ["The electrons settled in another state when they were calculated again.", "The remaining notes are on the crystal's structure and ground state.", "The crystal's relaxation began in space group R32 with 10 atoms in the primitive cell, and didn't keep that symmetry.", "Its Eu has a moment of about 6 μB, which marks it as trivalent, or nearly so. The real trivalent ion has no moment in its ground state, since its orbital moment, which is left out here, cancels its spin. r²SCAN also puts its one empty majority-spin 4f level at or just above the Fermi level, which closes any real gap or makes it far too narrow.", "The magnetic order is undecided, since the lowest states are too close to rank with confidence."]}, "run_times": {"this_calculation": ["r²SCAN single point with electric field gradients, 3 runs (20 atoms, 864 k-points, spin-polarised): 19 to 69 min each on 32 vCPUs, summing to 2.0 h.", "r²SCAN single point with electric field gradients, with its SCF unconverged, 3 runs (20 atoms, 864 k-points, spin-polarised): 37 to 57 min each on 16 vCPUs (Intel Xeon), summing to 2.2 h.", "Together these used 100 vCPU-hours."]}}